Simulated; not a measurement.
{"film": "amorphous In–Ga–Zn oxide (In:Ga:Zn = 5:1:3)", "defect": "an oxygen vacancy", "method": "Plane-wave PAW DFT in VASP 6.6.1, with the potentials In_d, Ga_d_GW, Zn, O and H, at 450 eV, in a periodic amorphous cell of about 72 metal atoms, made self-consistent at the one k-point (¼, ¼, ¼). Each run begins with a rough one in PBEsol, which in a charged cell gives a BRMIX warning, as it starts from neutral atoms. Every run is a single point at a structure that r²SCAN relaxed in our DFT code, in a cell that a learned potential had quenched. A defect's structure is a minimum from a search about one site. It needn't be the lowest there, nor its charge the stable one. The cell has one defect for about 100 O, and a uniform background cancels any charge. Its O are matched to the perfect film's by the least movement, which also names any vacant site, and a distance from the defect is from the nearest of that site and its H. r²SCAN and LAK are meta-GGAs, and HSE06 is a screened hybrid. A shift is a core electron's binding energy, as XPS sees it, less its element's mean in the perfect cell. An initial-state shift has no hole, and is that of the depth of r²SCAN's 1s level, for the metals too. A shift with the hole comes from the cost in total energy of taking an electron from one atom's O 1s, In 3d, Ga 2p or Zn 2p shell and out of the cell, while the valence electrons relax, without spin, and the atoms and the other core electrons are held. That cost less the 1s level's depth is set against its mean over eight O, or two atoms of that metal, drawn at random from the perfect cell, and the difference is added to the initial-state shift. A defect's cell is aligned with the perfect one on the levels of the half of the atoms that lie furthest from the defect. The atoms described are any hydroxyl's O, the nearest metal to any H on metal and, where electrons are trapped, the nearby metal or pair of metals whose spheres gain most s electrons in r²SCAN. Beside an H, those must also match the metals that hold the electrons in our DFT code. If that leaves no O or no metal, the most changed one is added, which is that within 4 Å whose 1s level the defect moves most, up or down. In, Ga and Zn count as bonded to O within 2.65, 2.35 and 2.5 Å, and to H within 2.45, 2.2 and 2.25, and H to O within 1.3.", "film's_making": "The film is modelled by 6 cubic, periodic and stoichiometric cells of 168 atoms, with no surface and no hydrogen of their own. A learned potential cooled each from a melt, at 10 K/ps from 1,900 to 700 K, at no pressure. 2 more of this film's cells were dropped for beginning to crystallise. r²SCAN relaxed the cells to zero pressure, though a cube keeps a shear stress of about 1 GPa, and aged them: it put a vacancy (neutral, and +2) or a proton at each O, or a hydride beside each metal atom, relaxed, undid that and relaxed again, and kept any form that was over 0.04 eV lower with no O–O or metal–metal bond. A wider search can still find lower ones. A sputtered or ALD film isn't made so, and its structure may differ.", "known_errors": "An initial-state shift can have the wrong sign beside a defect: in our first 450 or so defects, r²SCAN's hole added 0.4 to 1.0 eV at a hydroxyl, and took 0.3 to 1.0 eV from a metal with trapped electrons, 0.2 ± 0.1 from a hydride's metal and 0.1 ± 0.2 from an O beside a vacancy. Beside a charged defect that was alone, with no free carriers, the shifts would be roughly 0.2 eV higher for each positive charge and lower for each negative one, which can be 100% of them, and that isn't added. The few drawn atoms leave the zero of the shifts with a hole unsure by about 0.04 eV, or 8% of a shift of 0.5 eV. In five defects' cells, a cutoff of 600 eV or four k-points moved r²SCAN's shifts by at most 0.01 eV, or 2% of their mean size. Between gases, such shifts were within about 5% of those of PySCF with all electrons, though each metal had only two or three gases. No larger cell was tried, and no second code has repeated a film.", "lab_check": "Against hydroxyls' measured O 1s shifts in eight crystalline hydroxides and oxyhydroxides, r²SCAN's were 14% (0.16 eV) off on average, mostly too small, which passes our bar of 25%. LAK's and HSE06's were 12% off. In amorphous InGaZnO₄, ZnGa₂O₄ and ZnAl₂O₄, seven separations of O 1s from a metal's line, less the same in that metal's own oxide, were 92% (0.23 eV) off in r²SCAN, which misses that bar, though the sources themselves scatter by 0.1 to 0.3 eV. The shifts of metal–metal bonds in GaSe and InSe had the right sign and were 33% too small, but are too few for a test. No shift at a vacancy or a hydride was checked.", "series": "XPS shifts: oxygen vacancies in amorphous In–Ga–Zn oxide (In:Ga:Zn = 5:1:3)", "cell": {"name": "cell 5, site 82", "atoms_with_no_defect": "In40 Ga8 Zn24 O96", "side_Å": 12.97, "film's_density_g/cm³": 6.31}, "charge": "+2", "metals_about_the_vacant_site_in_the_perfect_film": "In2Zn2", "atoms_within_4_Å_of_the_defect_or_described_below,_by_their_numbers_in_this_cell,_xyz_in_Å": "the vacant site: 0.00 0.00 0.00; Zn 59: 1.80 -1.58 -0.08; O 106: 0.76 2.03 1.09; In 36: 0.02 2.46 -0.79; Zn 50: -1.58 -1.46 -1.52; In 24: 0.24 0.61 2.66; O 84: -2.69 -0.06 -0.86; O 90: 2.85 -0.06 -0.43; O 145: -1.16 -0.83 2.65; O 113: 0.88 1.67 -2.44; O 102: 1.01 -2.79 1.14; O 73: -1.32 -2.95 -0.25; O 105: -0.58 -0.91 -3.08; O 155: 2.19 -0.19 2.43; In 3: -2.93 1.40 0.55; O 152: -1.76 2.00 2.14; In 27: -1.12 -2.75 1.83; O 162: 1.57 -2.70 -1.75; O 141: -1.96 2.95 -0.85; In 1: 3.22 1.24 1.39; In 26: 2.89 1.75 -1.92", "about_this_form": ["The film doesn't go back once this defect is undone, so its changes include a lasting rearrangement."], "atoms": [{"line": "O 1s of atom 105", "is": "the most changed O within 4 Å", "neighbours_(and_how_many_O_each_metal_has)": "Ga at 1.84 Å (4 O), Zn at 1.94 Å (4 O), Zn at 2.20 Å (5 O), Zn at 2.40 Å (5 O)", "from_the_defect_Å": 3.26, "in_the_perfect_film": "Ga at 1.82 Å (4 O), Zn at 1.94 Å (4 O), Zn at 2.10 Å (5 O)", "moved_from_there_Å": 0.31, "initial-state_shift_in_r²SCAN_eV": -0.15, "of_which_the_change_from_the_perfect_film_eV": 0.38, "shift_with_the_hole_eV": {"r²SCAN": -0.18, "LAK": -0.21, "HSE06": -0.2}}, {"line": "Zn 2p of atom 59", "is": "the most changed metal within 4 Å", "neighbours": "O at 1.88, 1.89 and 2.02 Å; nearest metal Zn at 2.97 Å", "from_the_defect_Å": 2.39, "in_the_perfect_film": "O at 1.98, 1.99, 2.01 and 2.07 Å; nearest metal Zn at 2.97 Å", "moved_from_there_Å": 0.4, "initial-state_shift_in_r²SCAN_eV": 1.08, "of_which_the_change_from_the_perfect_film_eV": 0.93, "shift_with_the_hole_eV": {"r²SCAN": 0.92, "LAK": 0.96, "HSE06": 0.98}}], "other_atoms_within_4_Å": {"columns": "the atom (and its neighbours), its distance from the defect in Å, its initial-state shift in r²SCAN, and the change in that from the perfect film, in eV", "rows": ["O 106 (In4) 2.43 0.15 0.23", "In 36 (4 O, was 5 O) 2.58 0.20 -0.05", "Zn 50 (4 O) 2.63 -0.02 0.47", "In 24 (5 O, was 6 O) 2.74 0.03 0.10", "O 84 (In2Zn) 2.82 -0.35 0.03", "O 90 (In3Zn) 2.88 0.37 0.11", "O 145 (In3, was In4) 3.01 -0.04 -0.34", "O 113 (In2Zn) 3.08 0.19 0.07", "O 102 (In2Zn2) 3.18 0.14 0.28", "O 73 (In3Zn) 3.24 0.06 0.05", "O 155 (In2Ga) 3.28 -0.06 -0.18", "In 3 (5 O, was 4 O) 3.30 -0.29 -0.38", "O 152 (In4) 3.42 0.10 -0.13", "In 27 (6 O) 3.48 -0.27 -0.03", "O 162 (InGaZn) 3.58 0.49 0.01", "O 141 (In3Zn) 3.64 0.23 -0.29", "In 1 (6 O, was 5 O) 3.72 -0.03 -0.20", "In 26 (5 O) 3.89 -0.11 -0.09"]}, "initial-state_shifts_in_r²SCAN_of_the_cell's_95_O": {"mean_change_from_the_perfect_film_of_the_12_within_4_Å_eV": 0.02, "greatest_eV": {"here": 0.73, "at_the_same_sites_in_the_perfect_film": 0.98}, "number_over_+0.8_eV": {"here": 0, "at_the_same_sites_in_the_perfect_film": 2}}, "rough_addition_to_the_shifts_beside_the_defect_if_it_were_alone,_with_no_background_or_free_carriers,_as_a_point_charge_in_the_film's_calculated_static_permittivity_eV": 0.36, "mean_seconds_for_one_hole_on_16_vCPUs,_with_the_last_two_starting_from_r²SCAN's_orbitals": {"the start in PBEsol": 299, "r²SCAN": 608, "LAK": 714, "HSE06": 2930}, "run_times": ["r²SCAN ground state, with core levels and field gradients, in VASP, 2 runs (167 to 168 atoms): 396 to 848 s each on 16 vCPUs (AMD EPYC, Intel Xeon).", "single points with a core hole in r²SCAN, then LAK, then HSE06, in VASP, 2 runs (167 atoms): 3,895 to 5,212 s each on 16 vCPUs (AMD EPYC, Intel Xeon).", "LAK ground state, with core levels and field gradients, in VASP (167 atoms): 815 s on 16 vCPUs (AMD EPYC).", "HSE06 ground state, with core levels and field gradients, in VASP (167 atoms): 2,905 s on 16 vCPUs (AMD EPYC)."]}